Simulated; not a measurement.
{"formula": "MgSiO3", "space_group": "P2_1/c", "property": "Seebeck coefficient against doping and temperature", "of": {"carriers": "holes"}, "method": {"name": "Boltzmann equation at a constant relaxation time, on r²SCAN's bands with spin–orbit coupling", "program": "The DFT code and BoltzTraP2 26.3.1", "known_error": "In our only tests with gaps over 1 eV in r²SCAN, on three oxides and TiCoSb, whose gaps reach 2.2 eV, it fell short of all 14 measured coefficients, typically by a third. Our checks add no k-points between the lines that a note describes, so a value can occasionally be off by several times what they show, above all where many bands cross near an edge, as in a supercell."}, "notes": ["Each mass is that of one parabolic band with as many holes and the same conductivity or Seebeck coefficient.", "The values without an axis are for grains of all orientations side by side. In so low a symmetry the axes are the conductivity's principal ones, which are found anew at each doping and temperature.", "While one sign of carrier conducts, the coefficient depends on how the relaxation time changes with energy, and not on its length. The second set of values has scattering in proportion to the density of states, which in doped crystals missed measurements by more, nearly always falling short, and sometimes had the wrong sign.", "Doping only moves the Fermi level in the static crystal's bands, which is crude at 10²¹ per cm³. Phonon drag and polarons are left out, and whether the crystal can be so doped or so heated isn't calculated.", "The remaining notes are on the crystal's structure and ground state.", "The gap in r²SCAN is typically 20 to 30% too narrow, by our tests."], "caution": "Some of these results are doubtful; see the notes after them.", "structure": {"cell": {"a": 9.375, "b": 8.81, "c": 5.166, "beta": 103.28}, "sites": [["Mg", "4e", 0.2441, 0.0127, 0.4573], ["Mg", "4e", 0.2489, 0.6536, 0.4652], ["Si", "4e", 0.0536, 0.1629, 0.825], ["Si", "4e", 0.4567, 0.159, 0.2527], ["O", "4e", 0.1057, 0.193, 0.1543], ["O", "4e", 0.1239, 0.6604, 0.7474], ["O", "4e", 0.1344, 0.0176, 0.7447], ["O", "4e", 0.3665, 0.6604, 0.1797], ["O", "4e", 0.3769, 0.5009, 0.6979], ["O", "4e", 0.3938, 0.2185, 0.5115]], "relaxed_in": "r²SCAN", "starting_structure": "a measured one from the Crystallography Open Database"}, "values": {"net_doping_per_cm3": [1e+18, 1e+19, 1e+20, 1e+21], "seebeck_coefficient_microvolt_per_K": {"300 K": [708, 510, 312, 126], "600 K": [775, 577, 379, 183], "900 K": [806, 607, 409, 210]}, "seebeck_coefficient_with_scattering_by_density_of_states_microvolt_per_K": {"300 K": [678, 480, 282, 92], "600 K": [743, 544, 346, 150], "900 K": [778, 580, 381, 183]}, "seebeck_coefficient_by_axis_microvolt_per_K": {"best conducting": {"300 K": [708, 509, 312, 123], "600 K": [766, 567, 369, 171], "900 K": [792, 594, 395, 195]}, "second": {"300 K": [706, 507, 309, 122], "600 K": [776, 578, 380, 186], "900 K": [809, 610, 412, 214]}, "third": {"300 K": [718, 520, 324, 153], "600 K": [820, 621, 424, 232], "900 K": [851, 652, 454, 255]}}, "conductivity_over_relaxation_time_1e18_per_ohm_m_s": {"300 K": [0.0042, 0.042, 0.41, 3.6], "600 K": [0.003, 0.03, 0.3, 2.7], "900 K": [0.0023, 0.023, 0.22, 2.1]}, "conductivity_over_relaxation_time_by_axis_1e18_per_ohm_m_s": {"best conducting": {"300 K": [0.008, 0.08, 0.79, 6.9], "600 K": [0.0056, 0.056, 0.55, 4.9], "900 K": [0.004, 0.039, 0.39, 3.5]}, "second": {"300 K": [0.0032, 0.032, 0.32, 2.7], "600 K": [0.0023, 0.023, 0.23, 2.1], "900 K": [0.0018, 0.018, 0.17, 1.6]}, "third": {"300 K": [0.0013, 0.013, 0.12, 1.1], "600 K": [0.0012, 0.012, 0.11, 1.1], "900 K": [0.0011, 0.011, 0.11, 1.0]}}, "fermi_level_below_the_valence_band_top_eV": {"300 K": [-0.16, -0.1, -0.04, 0.04], "600 K": [-0.37, -0.25, -0.13, 0.0], "900 K": [-0.6, -0.42, -0.24, -0.05]}, "conductivity_mass_in_electron_masses": {"300 K": [6.8, 6.8, 6.9, 7.9], "600 K": [9.3, 9.3, 9.4, 10], "900 K": [12, 12, 13, 14]}, "seebeck_mass_in_electron_masses": {"300 K": [5.3, 5.3, 5.2, 4.8], "600 K": [4.4, 4.4, 4.4, 4.1], "900 K": [3.7, 3.7, 3.7, 3.5]}, "highest_power_factor_over_relaxation_time_1e10_W_per_m_K2_s": {"300 K": 6.2, "600 K": 9.1, "900 K": 9.1}, "doping_at_that_power_factor_per_cm3": {"300 K": 5e+20, "600 K": 1e+21, "900 K": 1e+21}, "seebeck_coefficient_at_that_power_factor_microvolt_per_K": {"300 K": 172, "600 K": 186, "900 K": 210}, "gap_of_these_bands_eV": 5.64}, "ground_state": {"method": "r²SCAN", "program": "dft", "energy_above_hull_meV_per_atom": 0, "magnetic_order": "none"}, "notes_on_the_results": {"notes": ["The holes are so heavy that they may hop rather than move in bands, which the calculation assumes.", "The bands have a gap of 5.64 eV, against a gap of 5.64 eV without spin–orbit coupling.", "Within 0.3 eV of their top, the valence bands have maxima at Γ (one valley), at the zone-boundary point k = (0, 0.5, 0) (one valley, 0.07 eV lower) and at a point near k = (0.5, 0.5, −0.32) (2 valleys, 0.26 eV lower). Here k is in the reciprocal axes of the conventional cell. Valleys with a barrier of under 15 meV between them count as one. Where two bands cross, the interpolation can make the crossing look like a valley.", "The sums count the calculated bands' states within 1.2 eV of the band edges, with BoltzTraP2's limit on the Fermi function's argument (fd._FD_XMAX) set to 60. For the second set, our script finds the mean squared velocity at each energy in bins of 0.005 meV, on up to eight randomly shifted k-meshes.", "BoltzTraP2 interpolated the bands from 702 k-points that symmetry leaves distinct, and misses further points near the edges by about 1 meV. The crystal's lattice planes lie up to 9.1 Å apart, so each k-point near a band edge was put on a line of 16 across the zone, at right angles to those planes. As a check, the sums were repeated with lines of half as many, and with a Fourier series that is smoother from one line to the next, each time with other random shifts. That changes the given tables of Seebeck coefficients and conductivities by 3% or less, with a coefficient's size taken as at least 86 μV/K and at most 500.", "The highest power factor is sought among the dopings of 10¹⁷ to 10²¹ per cm³ that give the coefficient the carriers' own sign, and leave the Fermi level within 0.5 eV of the gap. At 900 K it is still rising at one of those limits."]}, "run_times": {"this_property": ["r²SCAN+SOC single point with band energies, 7 runs (40 atoms, 24 k-points): from 44 s (bands at 40 k-points) to 3.5 min (bands at 148 k-points) on 16 vCPUs, summing to 14 min.", "BoltzTraP2, band interpolation and Boltzmann transport, 3 runs (40 atoms, 20 bands): from 28 s (355 irreducible k-points) to 33 s (702 irreducible k-points) on 4 vCPUs (AMD EPYC), summing to 89 s.", "BoltzTraP2, band interpolation and search for valleys (40 atoms, 20 bands, 119 irreducible k-points): 3 s on 4 vCPUs (AMD EPYC).", "Together these used 4.0 vCPU-hours."]}}